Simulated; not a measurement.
{"formula": "V4O9", "space_group": "C2/m", "property": "band gap and magnetic moments under pressure", "method": {"name": "r²SCAN+U (U = 1 eV on V), from cells of slightly less and more volume with the shape and atoms relaxed, at 0 K", "program": "dft", "known_error": "In our tests of r²SCAN on nine mostly stiff crystals without moments, the gap's dE/d ln V was on average 1.0 eV from the measured one and its dE/dP 7 meV per GPa, though a soft crystal's error per GPa can be many times that, and those tests say nothing of a magnet's slopes."}, "notes": ["The remaining notes are on the crystal's structure and ground state.", "r²SCAN+U can choose the wrong magnetic order, or give one to a crystal that really has none.", "A U can give moments to a compound with one d electron that really has none, as it does the metal SrVO₃, and VO₂, whose ions really pair.", "With a U, an order of the d orbitals can distort a crystal far more than it really does."], "caution": "The crystal's structure or ground state is in some doubt; see the notes after the results.", "values": {"gap_slope_with_pressure_meV_per_GPa": -34.4, "gap_slope_with_log_volume_eV": 1.56, "least_direct_gap_slope_with_log_volume_eV": 2.56, "log_moment_slope_with_log_volume": 0.12, "hydrostatic_bulk_modulus_GPa": 45.5}, "structure": {"cell": {"a": 8.198, "b": 10.354, "c": 16.524, "beta": 90.28}, "sites": [["V", "4i", 0.1406, 0, 0.3479], ["V", "4i", 0.1555, 0, 0.1069], ["V", "4i", 0.2105, 0, 0.578], ["V", "4i", 0.2222, 0, 0.8767], ["V", "8j", 0.0175, 0.2874, 0.6488], ["V", "8j", 0.0195, 0.2855, 0.8535], ["O", "4i", 0.1207, 0, 0.2512], ["O", "4i", 0.1837, 0, 0.4821], ["O", "4i", 0.1894, 0, 0.0118], ["O", "4i", 0.2419, 0, 0.7809], ["O", "8j", 0.0332, 0.1236, 0.8859], ["O", "8j", 0.0394, 0.1224, 0.6191], ["O", "8j", 0.0402, 0.2859, 0.25], ["O", "8j", 0.1188, 0.3655, 0.094], ["O", "8j", 0.1259, 0.3688, 0.4031], ["O", "8j", 0.1961, 0.3618, 0.6426], ["O", "8j", 0.1996, 0.36, 0.8592]], "relaxed_in": "r²SCAN+U (U = 1 eV on V)", "starting_structure": "a calculated one from the Materials Project"}, "ground_state": {"method": "r²SCAN+U", "program": "dft", "energy_above_hull_meV_per_atom": 1, "band_gap_eV": 1.2, "magnetic_order": "ferromagnetic", "kind_of_order_is_decided_in_this_method": false}, "notes_on_the_results": {"notes": ["With 2% less and more volume (steps of 0.02 in ln V), and the shape and atoms relaxed, in the same magnetic order, the pressure changes by +1.03 and −0.78 GPa, which is a bulk modulus of 45.5 GPa. Each 1% of volume changes a by 0.31%, b by 0.01% and c by 0.68%, and the angles too.", "The r²SCAN+U gap changes by −30 meV when squeezed and by +32 meV when stretched, so dE/d ln V is 1.56 eV and dE/dP is −34.4 meV per GPa.", "The least direct gap changes by −51 meV when squeezed and by +51 meV when stretched, so its dE/d ln V is 2.56 eV and its dE/dP is −56.4 meV per GPa.", "The integral of the spin density's size, which is 0.22 μB per atom, changes by −0.27% when squeezed and by +0.20% when stretched, so d ln m/d ln V is 0.12. The net moment doesn't change.", "The remaining notes are on the crystal's structure and ground state.", "The crystal's relaxation began in space group Cmcm with 52 atoms in the primitive cell, and didn't keep that symmetry.", "The magnetic order is undecided, since the lowest states are too close to rank with confidence.", "The gap depends on the order: in r²SCAN+U and on the same k-points, another state, with opposed spins and no net moment, has a gap that is 0.08 eV wider."]}, "run_times": {"this_property": ["r²SCAN+U relaxation in a fixed cell, 9 runs (52 atoms, 60 k-points, spin-polarised): from 2.0 min (2 steps) to 7.5 min (7 steps) on 16 vCPUs (AMD EPYC), summing to 50 min.", "r²SCAN+U single point with band energies, 3 runs (52 atoms, 60 k-points, bands at 34 k-points, spin-polarised): 96 s to 2.3 min each on 16 vCPUs (AMD EPYC), summing to 5.8 min.", "Together these used 15 vCPU-hours."]}}